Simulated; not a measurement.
{"formula": "Cs4PaO5", "space_group": "I4", "property": "orbital make-up of the electronic states", "method": {"name": "r²SCAN+rVV10, with Löwdin's projections of the states", "program": "our DFT code", "known_error": "In our tests on 61 crystals, our DFT code and VASP agreed within 0.05 eV on a centre and 1 point on a share nine times in ten, but another choice of orbitals often changes a share by 10 to 60% of itself, and typically moves a centre by 0.1 eV, or by 0.3 for an early metal's d and 0.7 for a metal's p."}, "notes": ["Our DFT code projects the states on free atoms' orbitals, made orthogonal by Löwdin's method, and our own script averages over energy, so counts and shares are approximate.", "A shell's centre is the mean energy of the middle 80% of its filled states, over all its element's atoms, and its marks are the means around their 10% and 90% points. Its count includes its share of the bonds, so a formally empty shell has one too.", "What a shell has below the lowest energy that is counted, as in the 2s bands of N, O and F, is left out, so its count can be short.", "Energies are from the Fermi level, and states are counted down to −12 eV, or −17 for Cs 5p. A shell may have gaps between its marks, so its centre is a mean and needn't be a level. Weight in a distant band can pull a mark far out, and the centre too.", "In reality the 5f states of Pa are much changed by spin–orbit coupling and by correlation, which are left out, so their figures are only a rough guide.", "Densities of states are of both spins, and are converged to about 5%, except beside narrow peaks and in dips. Those at the Fermi level are averaged over about 0.1 eV, so beside a steep edge they take in its tail.", "The empty d shell of Cs isn't projected on, though those of Ca, Sr and Ba are. So the other atoms' figures take in part of that weight, and can read up to about a fifth higher than they would beside one of those three.", "The rest of the states lies in shells that aren't named, such as most elements' outer s, or in no orbital, as between the atoms. Most metals' empty p shells aren't projected on, so their neighbours' counts and shares take in part of that weight.", "The d shell of Pa is wide enough to take in part of the neighbours' states, so its weight in the filled states and at the Fermi level can be too high.", "These states are calculated without spin–orbit coupling, which would split Cs 5p.", "The remaining notes are on the crystal's structure and ground state.", "Few compounds of Pa have been made, so a missing competing phase is likelier than usual.", "The ground state's two gaps alone don't show whether spin–orbit coupling has inverted the bands.", "Without a U, r²SCAN+rVV10 can turn an insulating oxide or halide with moments into a metal.", "r²SCAN+rVV10 can give a metal moments that are too large, or that the real one lacks, and can choose the wrong order."], "caution": "The crystal's structure or ground state is in some doubt; see the notes after the results.", "values": {"filled_shells": {"Cs 5p": {"electrons_per_atom": 5.9, "centre_eV": -7.77, "lower_mark_eV": -8.5, "upper_mark_eV": -7.1}, "Pa 6d": {"electrons_per_atom": 1.8, "centre_eV": -2.49, "lower_mark_eV": -5.3, "upper_mark_eV": -2.0}, "Pa 5f": {"electrons_per_atom": 1.6, "centre_eV": -1.56, "lower_mark_eV": -2.2, "upper_mark_eV": -0.7}, "O 2p": {"electrons_per_atom": 4.8, "centre_eV": -1.69, "lower_mark_eV": -2.8, "upper_mark_eV": -0.6}}, "states_at_the_fermi_level_per_eV_per_atom": 0.68, "mean_states_per_eV_per_atom_in_ranges_from_the_fermi_level": {"−1.5 to 0 eV": 0.77, "−0.3 to 0 eV": 0.32, "0 to 0.3 eV": 0.35, "0 to 1.5 eV": 0.07}, "shares_at_the_fermi_level_percent": {"O 2p": 80, "Pa 5f": 7, "the rest": 13}, "states_at_the_fermi_level_per_eV_per_atom_of_its_element": {"Pa 6d": 0.009, "Pa 5f": 0.49, "O 2p": 1.09}}, "structure": {"cell": {"a": 9.022, "c": 5.859}, "sites": [["Cs", "8c", 0.0919, 0.3046, 0], ["Pa", "2a", 0, 0, 0.4731], ["O", "2a", 0, 0, 0.1108], ["O", "8c", 0.0784, 0.216, 0.5055]], "relaxed_in": "r²SCAN+rVV10", "starting_structure": "a calculated one from the Alexandria database"}, "ground_state": {"method": "r²SCAN+rVV10", "program": "our DFT code", "energy_above_hull_meV_per_atom": 38, "magnetic_order": "ferromagnetic", "kind_of_order_is_decided_in_this_method": false}, "notes_on_the_results": {"notes": ["Within 1.5 eV of the Fermi level the density of states, per eV and atom and averaged over about 0.1 eV, is highest (1.28) at the lower end of that range. Within 1.5 eV of the Fermi level it is lowest (0.000) at the upper end of that range.", "The remaining notes are on the crystal's structure and ground state.", "Another structure of this formula, one built by analogy with a form of K₄UO₅, in space group P-1, lies 33 meV per atom below the crystal.", "The magnetic order is undecided, since the lowest states are too close to rank with confidence."]}, "run_times": {"this_property": ["Our DFT code, r²SCAN+rVV10 single point with density of states (10 atoms, 7×7×7 k-mesh, 14×14×14 k-mesh for the density of states, spin-polarised): 4.0 min on 16 vCPUs (Intel Xeon)."]}}